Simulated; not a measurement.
{"formula": "CsP15", "space_group": "P-1", "property": "spin–orbit splittings at the band edges", "method": {"name": "r²SCAN with spin–orbit coupling", "program": "dft", "known_error": "In our tests on 11 semiconductors with no atom heavier than tellurium, r²SCAN's split-off energies were typically 5% under the measured ones (in Carrier and Wei, arXiv:cond-mat/0403409), while its gaps are usually too narrow, and its spin splittings have had only one test against measurement (Sakano et al., arXiv:1205.3005)."}, "notes": ["The bands, and so the gap, were made self-consistent with spin–orbit coupling, with no atom moved.", "The crystal has an inversion, which with time reversal keeps every level twofold, so no band's spins are split.", "Coordinates of k are in the reciprocal axes of the conventional cell.", "The remaining notes are on the crystal's structure and ground state.", "The gap in r²SCAN+rVV10 is typically 20 to 30% too narrow, by our tests."], "values": {"r²SCAN_gap_without_the_coupling_eV": 1.5, "r²SCAN_gap_with_the_coupling_eV": 1.5, "valence_top_at": "near k = (0, 0.25, −0.17)", "conduction_bottom_at": "zone-boundary point k = (0.5, 0.5, 0.5)", "valence_spin_splitting_meV": 0, "valence_spin_splitting_coefficient_α_eV_Å": 0, "conduction_spin_splitting_meV": 0, "conduction_spin_splitting_coefficient_α_eV_Å": 0}, "structure": {"cell": {"a": 7.299, "b": 9.23, "c": 12.741, "alpha": 88.76, "beta": 78.6, "gamma": 70.95}, "sites": [["Cs", "2i", 0.2203, 0.2874, 0.4971], ["P", "2i", 0.0115, 0.0719, 0.6982], ["P", "2i", 0.0132, 0.1565, 0.0826], ["P", "2i", 0.0279, 0.6064, 0.8616], ["P", "2i", 0.1087, 0.6037, 0.6897], ["P", "2i", 0.1152, 0.7312, 0.1855], ["P", "2i", 0.2022, 0.9158, 0.7932], ["P", "2i", 0.2526, 1.0019, 0.2953], ["P", "2i", 0.3043, 0.039, 0.12], ["P", "2i", 0.2945, 0.6175, 0.3026], ["P", "2i", 0.3133, 0.5163, 0.917], ["P", "2i", 0.3303, 0.7109, 0.68], ["P", "2i", 0.3372, 0.8082, 0.0603], ["P", "2i", 0.3866, 0.2713, 0.879], ["P", "2i", 0.4863, 0.7649, 0.2961], ["P", "2i", 0.4757, 0.407, 0.207]], "relaxed_in": "r²SCAN+rVV10", "starting_structure": "a guess, made by putting other elements into another crystal's structure, and relaxing or resizing it with learned potentials"}, "ground_state": {"method": "r²SCAN+rVV10", "program": "dft", "energy_above_hull_meV_per_atom": 0, "magnetic_order": "none"}, "notes_on_the_results": {"notes": ["Without the coupling, neither edge is a threefold level that lies clear of the other bands, so no split-off energy is given."]}, "run_times": {"this_property": ["r²SCAN single point, 2 runs (32 atoms): 9 s (12 k-points) and 28 s (60 k-points) on 16 vCPUs (Intel Xeon).", "r²SCAN single point with band energies, 3 runs (32 atoms, 12 k-points): from 7 s (bands at 15 k-points) to 15 s (bands at 46 k-points) on 16 vCPUs (AMD EPYC), summing to 34 s.", "r²SCAN+SOC single point with band energies (32 atoms, 12 k-points, with a search for the band edges over many further k-points): 27 s on 16 vCPUs (Intel Xeon).", "Together these used 26 vCPU-minutes."]}}